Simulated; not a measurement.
{"formula": "AgF", "space_group": "Fm-3m", "property": "the optical frequencies, with the atoms that move in each", "method": {"name": "lattice dynamics at Γ, starting from the crystal as relaxed in revTPSS", "program": "VASP 6.6.1", "run_in": "revTPSS", "as_run": ["VASP calculated the vibrations at Γ from displacements in revTPSS, for the relaxed crystal."], "in_general": "The harmonic frequencies at the zone centre of the primitive cell are calculated in the ground state's own method and magnetic order, for a metal or an insulator. They leave out the longitudinal shift, anharmonicity and the rest of the zone, so they can't show that a crystal is stable. Against 15 or more crystals' measurements, r²SCAN's and HSE06's highest frequency was typically 2 or 3% off, more if soft. Our DFT code gives the force constants, or VASP the forces on displaced atoms, from which our own scripts take them. The scripts impose the crystal's symmetry and the acoustic sum rule, and find the modes."}, "notes": ["VASP calculated the vibrations at Γ from displacements in revTPSS, for the relaxed crystal."], "structure": {"cell": {"a": 4.911}, "sites": [["Ag", "4a", 0, 0, 0], ["F", "4b", 0.5, 0.5, 0.5]], "relaxed_in": "revTPSS", "starting_structure": "a measured one from the Crystallography Open Database"}, "values": {"lowest_optical_vibration_at_Γ_in_cm⁻¹": 195, "highest_vibration_at_Γ_without_the_longitudinal_shift_in_cm⁻¹": 195}, "notes_on_the_results": {"notes": ["Optical vibrations at Γ in cm⁻¹: 195 (×3). Its kinetic energy is 85% F and 15% Ag.", "Each element's frequency in cm⁻¹, if one of its atoms moved in every primitive cell, all in step, with the other atoms held, as a root mean square over sites and directions: Ag 75 and F 180. That leaves out the forces between an atom and its own copies, the nearest 3.5 Å away, so an atom that moved alone could be far faster. The root mean square of all the frequencies at Γ, with the three acoustic ones as zero, is 138 cm⁻¹."]}, "run_times": {"this_calculation": ["VASP, revTPSS forces in one displaced cell for Γ phonons, 2 runs (2 atoms, 19×19×19 k-mesh): 71 to 76 s each on 16 vCPUs (AMD EPYC)."]}}